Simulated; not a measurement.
{"material": "amorphous Ti₀.₈Ta₀.₂O₂.₁ on GaN", "family": "amorphous insulators on GaN and silicon carbide", "design": {"channel": "GaN", "host": "Ti", "guest": "Ta", "share": 0.2, "nitrogen": 0}, "what": "one periodic stack of amorphous Ti₀.₈Ta₀.₂O₂.₁ and GaN(0001), with two interfaces", "formula": "Ga120Ta6Ti24H18N120O72", "method": "Quenched from the melt with the learned potential PET-MAD, and partly relaxed in r²SCAN with the channel's inner planes held. The barriers use this stack's line-up, HSE06 edges for the channel, and dielectric-dependent PBE0 edges for the vibrating glass. The channel is two mirrored halves, whose backs are capped with hydrogen and face each other across a gap.", "check_against_measurements": {"summary": "Barriers for holes were compared with 18 photoemission values from three groups, mostly of simple oxides on GaN. A change of insulator within one group's values was 0.63 eV off, against 1.03 eV for predicting no change, but among the metal oxides alone it was hardly better than predicting no change. Barriers for electrons failed the same check (1.6 eV off, no better than no change), and oxynitrides, the interface's own dipole and the other properties are unchecked.", "properties": {"barrier for holes": {"bar": "missed, with an error in a change of 0.63 eV, where 0.5 was allowed and predicting no change gives 1.03", "least_change_taken_as_resolved": "0.65 eV"}}, "failed": {"barrier for electrons": "an error in a change of 1.63 eV, against a bar of 0.50 and 1.60 for predicting no change"}}, "known_limit": "Against 12 measured cases on GaN and SiC, ten of this method's conduction edges were within about 0.8 eV, as often high as low. MgO's was about 3 eV too low, and that of an oxide of Al and Ti 1.5 eV too high. So a change in the barrier for electrons between insulators was no better than predicting none.", "caveats": ["By our own rule, a cell is partly crystallised if its cations' strongest Bragg peak is over half a perfect crystal's. Glassy ones have 0.15 to 0.4 of it, and some lie between.", "The hybrid's gaps of these glasses can miss those of real films by about 2 eV either way. Silica's is 9.9 eV against a measured 8.9 (Afanas'ev and Stesmans, 2000), and MgO's barriers on GaN are 2.3 eV for holes and 0.1 for electrons, against a measured 1.2 and 2.8 (Supardan and colleagues, 2019)."], "against_photoemission": "This very pair wasn't compared. In the check's TiO₂ on GaN, the insulator's conduction edge over the channel's valence edge is 0.53 eV above one group's measured value, and the barrier for holes is 0.34 eV above one group's measured value. This design may miss by another amount.", "quench_ps": 13.8, "partly_crystallised": false, "strongest_bragg_peak_of_the_cations": 0.314, "barriers_ev": {"electrons": 0.805, "holes": 0.908}, "r2scan_gap_at_one_k_point_ev": 2.39, "largest_force_left_ev_angstrom": 0.088, "structure_from_learned_potential": {"lattice_angstrom": [[9.567, 5.524, 0.0], [-9.567, 5.524, 0.0], [0.0, 0.0, 43.492]], "sites_fractional": [["Ga", 0.9964, 0.5039, 0.6466], ["Ga", 0.1672, 0.8438, 0.6461], ["Ga", 0.0029, 0.0067, 0.6453], ["Ga", 0.1633, 0.3374, 0.6446], ["Ga", 0.3329, 0.6702, 0.6431], ["Ga", 0.3317, 0.1696, 0.6451], ["Ga", 0.4922, 0.4984, 0.6463], ["Ga", 0.6669, 0.8376, 0.644], ["Ga", 0.4986, 0.0034, 0.6427], ["Ga", 0.667, 0.3376, 0.6442], ["Ga", 0.8343, 0.6794, 0.6457], ["Ga", 0.8327, 0.1702, 0.6421], ["N", 0.1645, 0.6725, 0.6322], ["N", 0.3334, 0.0053, 0.6295], ["N", 0.1673, 0.1725, 0.6304], ["N", 0.3303, 0.502, 0.6298], ["N", 0.5009, 0.8362, 0.629], ["N", 0.4992, 0.3366, 0.6305], ["N", 0.6597, 0.666, 0.6314], ["N", 0.8338, 0.0024, 0.6299], ["N", 0.6649, 0.1706, 0.6293], ["N", 0.832, 0.5093, 0.6313], ["N", 0.0017, 0.8407, 0.6297], ["N", 0.9995, 0.3398, 0.6295], ["Ga", 0.1658, 0.6675, 0.5862], ["Ga", 0.3328, 0.0005, 0.5852], ["Ga", 0.1668, 0.1672, 0.5855], ["Ga", 0.3333, 0.4998, 0.5852], ["Ga", 0.5005, 0.8335, 0.5847], ["Ga", 0.4997, 0.3337, 0.5857], ["Ga", 0.6654, 0.6658, 0.5859], ["Ga", 0.8338, 0.9999, 0.5851], ["Ga", 0.6661, 0.1672, 0.5847], ["Ga", 0.8335, 0.5016, 0.586], ["Ga", 0.0004, 0.8343, 0.5854], ["Ga", 0.0007, 0.3349, 0.5851], ["N", 0.0, 0.5, 0.5707], ["N", 0.1667, 0.8333, 0.5707], ["N", 0.0, 0.0, 0.5707], ["N", 0.1667, 0.3333, 0.5707], ["N", 0.3333, 0.6667, 0.5707], ["N", 0.3333, 0.1667, 0.5707], ["N", 0.5, 0.5, 0.5707], ["N", 0.6667, 0.8333, 0.5707], ["N", 0.5, 0.0, 0.5707], ["N", 0.6667, 0.3333, 0.5707], ["N", 0.8333, 0.6667, 0.5707], ["N", 0.8333, 0.1667, 0.5707], ["Ga", 0.0, 0.5, 0.5257], ["Ga", 0.1667, 0.8333, 0.5257], ["Ga", 0.0, 0.0, 0.5257], ["Ga", 0.1667, 0.3333, 0.5257], ["Ga", 0.3333, 0.6667, 0.5257], ["Ga", 0.3333, 0.1667, 0.5257], ["Ga", 0.5, 0.5, 0.5257], ["Ga", 0.6667, 0.8333, 0.5257], ["Ga", 0.5, 0.0, 0.5257], ["Ga", 0.6667, 0.3333, 0.5257], ["Ga", 0.8333, 0.6667, 0.5257], ["Ga", 0.8333, 0.1667, 0.5257], ["N", 0.1667, 0.6667, 0.511], ["N", 0.3333, 1.0, 0.511], ["N", 0.1667, 0.1667, 0.511], ["N", 0.3333, 0.5, 0.511], ["N", 0.5, 0.8333, 0.511], ["N", 0.5, 0.3333, 0.511], ["N", 0.6667, 0.6667, 0.511], ["N", 0.8333, 1.0, 0.511], ["N", 0.6667, 0.1667, 0.511], ["N", 0.8333, 0.5, 0.511], ["N", 0.0, 0.8333, 0.511], ["N", 1.0, 0.3333, 0.511], ["Ga", 0.1667, 0.6667, 0.466], ["Ga", 0.3333, 1.0, 0.466], ["Ga", 0.1667, 0.1667, 0.466], ["Ga", 0.3333, 0.5, 0.466], ["Ga", 0.5, 0.8333, 0.466], ["Ga", 0.5, 0.3333, 0.466], ["Ga", 0.6667, 0.6667, 0.466], ["Ga", 0.8333, 1.0, 0.466], ["Ga", 0.6667, 0.1667, 0.466], ["Ga", 0.8333, 0.5, 0.466], ["Ga", 0.0, 0.8333, 0.466], ["Ga", 1.0, 0.3333, 0.466], ["N", 0.0, 0.5, 0.4513], ["N", 0.1667, 0.8333, 0.4513], ["N", 0.0, 0.0, 0.4513], ["N", 0.1667, 0.3333, 0.4513], ["N", 0.3333, 0.6667, 0.4513], ["N", 0.3333, 0.1667, 0.4513], ["N", 0.5, 0.5, 0.4513], ["N", 0.6667, 0.8333, 0.4513], ["N", 0.5, 0.0, 0.4513], ["N", 0.6667, 0.3333, 0.4513], ["N", 0.8333, 0.6667, 0.4513], ["N", 0.8333, 0.1667, 0.4513], ["Ga", 0.0, 0.5, 0.4063], ["Ga", 0.1667, 0.8333, 0.4063], ["Ga", 0.0, 0.0, 0.4063], ["Ga", 0.1667, 0.3333, 0.4063], ["Ga", 0.3333, 0.6667, 0.4063], ["Ga", 0.3333, 0.1667, 0.4063], ["Ga", 0.5, 0.5, 0.4063], ["Ga", 0.6667, 0.8333, 0.4063], ["Ga", 0.5, 0.0, 0.4063], ["Ga", 0.6667, 0.3333, 0.4063], ["Ga", 0.8333, 0.6667, 0.4063], ["Ga", 0.8333, 0.1667, 0.4063], ["N", 0.1667, 0.6667, 0.3915], ["N", 0.3333, 1.0, 0.3915], ["N", 0.1667, 0.1667, 0.3915], ["N", 0.3333, 0.5, 0.3915], ["N", 0.5, 0.8333, 0.3915], ["N", 0.5, 0.3333, 0.3915], ["N", 0.6667, 0.6667, 0.3915], ["N", 0.8333, 1.0, 0.3915], ["N", 0.6667, 0.1667, 0.3915], ["N", 0.8333, 0.5, 0.3915], ["N", 0.0, 0.8333, 0.3915], ["N", 1.0, 0.3333, 0.3915], ["H", 0.3333, 1.0, 0.3681], ["H", 0.1667, 0.1667, 0.3681], ["H", 0.3333, 0.5, 0.3681], ["H", 0.5, 0.8333, 0.3681], ["H", 0.6667, 0.6667, 0.3681], ["H", 0.6667, 0.1667, 0.3681], ["H", 0.8333, 0.5, 0.3681], ["H", 0.0, 0.8333, 0.3681], ["H", 1.0, 0.3333, 0.3681], ["Ga", 0.0016, 0.4993, 0.001], ["Ga", 0.1626, 0.8337, 0.0025], ["Ga", 0.9949, 0.998, 0.9991], ["Ga", 0.1638, 0.3327, 0.0018], ["Ga", 0.3333, 0.6723, 0.9995], ["Ga", 0.3321, 0.1676, 0.0008], ["Ga", 0.498, 0.5008, 0.9995], ["Ga", 0.6643, 0.8351, 0.9999], ["Ga", 0.4996, 0.0021, 0.0015], ["Ga", 0.6685, 0.3372, 0.9997], ["Ga", 0.8343, 0.665, 0.9977], ["Ga", 0.8317, 0.1675, 0.0018], ["N", 0.1661, 0.6671, 0.0157], ["N", 0.3318, 0.0011, 0.0148], ["N", 0.1621, 0.1637, 0.0151], ["N", 0.3314, 0.5037, 0.0145], ["N", 0.4985, 0.835, 0.0156], ["N", 0.5012, 0.3353, 0.0147], ["N", 0.6671, 0.6674, 0.0129], ["N", 0.8299, 0.9999, 0.015], ["N", 0.6652, 0.1696, 0.0155], ["N", 0.8354, 0.5008, 0.0148], ["N", 0.9942, 0.8323, 0.0149], ["N", 0.9989, 0.3329, 0.016], ["Ga", 0.167, 0.6663, 0.06], ["Ga", 0.3334, 0.0003, 0.0599], ["Ga", 0.1656, 0.1657, 0.0597], ["Ga", 0.3335, 0.5011, 0.0594], ["Ga", 0.4998, 0.8333, 0.0599], ["Ga", 0.5007, 0.3339, 0.0595], ["Ga", 0.6672, 0.6668, 0.0587], ["Ga", 0.833, 0.9998, 0.0597], ["Ga", 0.6667, 0.1675, 0.0599], ["Ga", 0.8337, 0.5004, 0.0594], ["Ga", 0.9983, 0.8329, 0.0595], ["Ga", 1.0, 0.3335, 0.0603], ["N", 0.0, 0.5, 0.0744], ["N", 0.1667, 0.8333, 0.0744], ["N", 0.0, 0.0, 0.0744], ["N", 0.1667, 0.3333, 0.0744], ["N", 0.3333, 0.6667, 0.0744], ["N", 0.3333, 0.1667, 0.0744], ["N", 0.5, 0.5, 0.0744], ["N", 0.6667, 0.8333, 0.0744], ["N", 0.5, 0.0, 0.0744], ["N", 0.6667, 0.3333, 0.0744], ["N", 0.8333, 0.6667, 0.0744], ["N", 0.8333, 0.1667, 0.0744], ["Ga", 0.0, 0.5, 0.1194], ["Ga", 0.1667, 0.8333, 0.1194], ["Ga", 0.0, 0.0, 0.1194], ["Ga", 0.1667, 0.3333, 0.1194], ["Ga", 0.3333, 0.6667, 0.1194], ["Ga", 0.3333, 0.1667, 0.1194], ["Ga", 0.5, 0.5, 0.1194], ["Ga", 0.6667, 0.8333, 0.1194], ["Ga", 0.5, 0.0, 0.1194], ["Ga", 0.6667, 0.3333, 0.1194], ["Ga", 0.8333, 0.6667, 0.1194], ["Ga", 0.8333, 0.1667, 0.1194], ["N", 0.1667, 0.6667, 0.1342], ["N", 0.3333, 1.0, 0.1342], ["N", 0.1667, 0.1667, 0.1342], ["N", 0.3333, 0.5, 0.1342], ["N", 0.5, 0.8333, 0.1342], ["N", 0.5, 0.3333, 0.1342], ["N", 0.6667, 0.6667, 0.1342], ["N", 0.8333, 1.0, 0.1342], ["N", 0.6667, 0.1667, 0.1342], ["N", 0.8333, 0.5, 0.1342], ["N", 0.0, 0.8333, 0.1342], ["N", 1.0, 0.3333, 0.1342], ["Ga", 0.1667, 0.6667, 0.1791], ["Ga", 0.3333, 1.0, 0.1791], ["Ga", 0.1667, 0.1667, 0.1791], ["Ga", 0.3333, 0.5, 0.1791], ["Ga", 0.5, 0.8333, 0.1791], ["Ga", 0.5, 0.3333, 0.1791], ["Ga", 0.6667, 0.6667, 0.1791], ["Ga", 0.8333, 1.0, 0.1791], ["Ga", 0.6667, 0.1667, 0.1791], ["Ga", 0.8333, 0.5, 0.1791], ["Ga", 0.0, 0.8333, 0.1791], ["Ga", 1.0, 0.3333, 0.1791], ["N", 0.0, 0.5, 0.1939], ["N", 0.1667, 0.8333, 0.1939], ["N", 0.0, 0.0, 0.1939], ["N", 0.1667, 0.3333, 0.1939], ["N", 0.3333, 0.6667, 0.1939], ["N", 0.3333, 0.1667, 0.1939], ["N", 0.5, 0.5, 0.1939], ["N", 0.6667, 0.8333, 0.1939], ["N", 0.5, 0.0, 0.1939], ["N", 0.6667, 0.3333, 0.1939], ["N", 0.8333, 0.6667, 0.1939], ["N", 0.8333, 0.1667, 0.1939], ["Ga", 0.0, 0.5, 0.2389], ["Ga", 0.1667, 0.8333, 0.2389], ["Ga", 0.0, 0.0, 0.2389], ["Ga", 0.1667, 0.3333, 0.2389], ["Ga", 0.3333, 0.6667, 0.2389], ["Ga", 0.3333, 0.1667, 0.2389], ["Ga", 0.5, 0.5, 0.2389], ["Ga", 0.6667, 0.8333, 0.2389], ["Ga", 0.5, 0.0, 0.2389], ["Ga", 0.6667, 0.3333, 0.2389], ["Ga", 0.8333, 0.6667, 0.2389], ["Ga", 0.8333, 0.1667, 0.2389], ["N", 0.1667, 0.6667, 0.2536], ["N", 0.3333, 1.0, 0.2536], ["N", 0.1667, 0.1667, 0.2536], ["N", 0.3333, 0.5, 0.2536], ["N", 0.5, 0.8333, 0.2536], ["N", 0.5, 0.3333, 0.2536], ["N", 0.6667, 0.6667, 0.2536], ["N", 0.8333, 1.0, 0.2536], ["N", 0.6667, 0.1667, 0.2536], ["N", 0.8333, 0.5, 0.2536], ["N", 0.0, 0.8333, 0.2536], ["N", 1.0, 0.3333, 0.2536], ["H", 0.3333, 1.0, 0.277], ["H", 0.1667, 0.1667, 0.277], ["H", 0.3333, 0.5, 0.277], ["H", 0.5, 0.8333, 0.277], ["H", 0.6667, 0.6667, 0.277], ["H", 0.6667, 0.1667, 0.277], ["H", 0.8333, 0.5, 0.277], ["H", 0.0, 0.8333, 0.277], ["H", 1.0, 0.3333, 0.277], ["O", 0.0346, 0.4992, 0.9586], ["Ti", 0.0664, 0.1857, 0.7198], ["O", 0.0036, 0.0454, 0.6875], ["O", 0.9987, 0.6162, 0.9082], ["O", 0.3376, 0.1749, 0.6879], ["O", 0.8473, 0.332, 0.9129], ["Ti", 0.1633, 0.0094, 0.8634], ["Ti", 0.561, 0.1224, 0.7621], ["O", 0.8441, 0.759, 0.6837], ["O", 0.4235, 0.7618, 0.7964], ["O", 0.1349, 0.687, 0.7897], ["O", 0.1228, 0.3902, 0.8453], ["O", 0.6714, 0.8634, 0.6884], ["O", 0.3007, 0.1421, 0.797], ["O", 0.3667, 0.3201, 0.9005], ["O", 0.6697, 0.4775, 0.902], ["O", 0.7822, 0.8427, 0.8972], ["Ti", 0.1599, 0.6951, 0.9389], ["O", 0.5014, 0.745, 0.902], ["Ti", 0.0058, 0.6974, 0.8122], ["O", 0.6576, 0.3275, 0.6874], ["Ta", 0.3005, 0.7633, 0.7653], ["O", 0.2635, 0.6644, 0.8587], ["O", 0.5277, 0.024, 0.959], ["O", 0.4964, 0.6331, 0.7333], ["O", 0.3628, 0.6671, 0.6852], ["O", 0.7858, 0.7752, 0.7436], ["Ti", 0.666, 0.5184, 0.8213], ["O", 0.0191, 0.8588, 0.7931], ["O", 0.4501, 0.152, 0.734], ["O", 0.2493, 0.3378, 0.7392], ["O", 0.4583, 0.4764, 0.9583], ["Ta", 0.0082, 0.3314, 0.9303], ["O", 0.6302, 0.8607, 0.8419], ["O", 0.5511, 0.0594, 0.8425], ["O", 0.0009, 0.5598, 0.8437], ["O", 0.2542, 0.6071, 0.7405], ["Ta", 0.3172, 0.4953, 0.7155], ["O", 0.8376, 0.195, 0.9598], ["O", 0.0064, 0.1469, 0.7848], ["O", 0.5733, 0.2053, 0.9009], ["Ti", 0.4998, 0.8394, 0.7042], ["Ti", 0.5129, 0.852, 0.9342], ["O", 0.7334, 0.2197, 0.7424], ["Ti", 0.3212, 0.326, 0.9409], ["Ti", 0.6287, 0.6118, 0.7532], ["O", 0.5871, 0.2519, 0.7905], ["Ti", 0.5194, 0.3223, 0.8839], ["O", 0.4783, 0.9649, 0.6841], ["O", 0.4863, 0.8942, 0.742], ["O", 0.3374, 0.721, 0.9574], ["O", 0.8263, 0.621, 0.9564], ["Ti", 0.5545, 0.9295, 0.8127], ["O", 0.63, 0.8364, 0.9584], ["Ta", 0.1067, 0.0524, 0.79], ["O", 0.6873, 0.0421, 0.785], ["O", 0.8507, 0.1726, 0.8559], ["O", 0.6545, 0.0349, 0.9087], ["O", 0.8284, 0.1864, 0.6836], ["O", 0.9794, 0.1669, 0.9117], ["O", 0.1375, 0.8126, 0.961], ["O", 0.1337, 0.0633, 0.7412], ["O", 0.4522, 0.5582, 0.8619], ["O", 0.9906, 0.3053, 0.7348], ["O", 0.1532, 0.32, 0.9587], ["O", 0.8307, 0.5692, 0.8009], ["O", 0.4264, 0.9911, 0.793], ["Ti", 0.672, 0.1714, 0.9371], ["O", 0.951, 0.9683, 0.9583], ["O", 0.7213, 0.6519, 0.8497], ["O", 0.7601, 0.3338, 0.8536], ["O", 0.6048, 0.4501, 0.7373], ["O", 0.0891, 0.9932, 0.9008], ["Ti", 0.1263, 0.6961, 0.8745], ["O", 0.5341, 0.3474, 0.8404], ["Ti", 0.8081, 0.4991, 0.9277], ["Ti", 0.6895, 0.1578, 0.8711], ["O", 0.1072, 0.8242, 0.8497], ["O", 0.906, 0.3181, 0.7958], ["O", 0.2445, 0.8793, 0.7438], ["O", 0.3499, 0.115, 0.859], ["O", 0.4521, 0.4538, 0.6886], ["Ti", 0.4476, 0.1512, 0.8194], ["O", 0.3225, 0.1849, 0.9593], ["O", 0.1628, 0.3515, 0.6873], ["O", 0.8826, 0.0525, 0.7343], ["O", 0.6881, 0.3388, 0.9567], ["Ti", 0.5109, 0.318, 0.7081], ["O", 0.2544, 0.7989, 0.9055], ["O", 0.1683, 0.895, 0.6864], ["O", 0.9611, 0.4821, 0.688], ["Ta", 0.6245, 0.7366, 0.871], ["Ti", 0.8348, 0.882, 0.7089], ["Ti", 0.858, 0.3209, 0.7085], ["O", 0.0858, 0.0624, 0.8345], ["Ti", 0.27, 0.5135, 0.8689], ["O", 0.5817, 0.5711, 0.7935], ["Ti", 0.8678, 0.1739, 0.7667], ["Ti", 0.9346, 0.9825, 0.9182], ["O", 0.1652, 0.4643, 0.9066], ["Ti", 0.2504, 0.0112, 0.7175], ["Ta", 0.9354, 0.3552, 0.837]]}, "structure_after_r2scan": {"lattice_angstrom": [[9.567, 5.524, 0.0], [-9.567, 5.524, 0.0], [0.0, 0.0, 43.492]], "sites_fractional": [["Ga", 0.9968, 0.4989, 0.6468], ["Ga", 0.1679, 0.839, 0.6462], ["Ga", 0.0037, 0.003, 0.6452], ["Ga", 0.1645, 0.3333, 0.6447], ["Ga", 0.3342, 0.6656, 0.6435], ["Ga", 0.3327, 0.1656, 0.6454], ["Ga", 0.4937, 0.494, 0.6463], ["Ga", 0.6681, 0.8337, 0.6441], ["Ga", 0.4995, 0.9992, 0.6432], ["Ga", 0.6675, 0.3335, 0.6442], ["Ga", 0.8353, 0.6744, 0.6456], ["Ga", 0.8338, 0.1667, 0.6422], ["N", 0.1655, 0.6681, 0.6324], ["N", 0.3344, 0.0014, 0.6297], ["N", 0.1684, 0.1689, 0.6304], ["N", 0.3316, 0.4979, 0.6299], ["N", 0.5016, 0.8323, 0.6292], ["N", 0.4998, 0.3324, 0.6304], ["N", 0.6611, 0.6628, 0.6314], ["N", 0.8348, 0.9989, 0.6299], ["N", 0.6659, 0.1667, 0.6295], ["N", 0.833, 0.5049, 0.6314], ["N", 0.0027, 0.8374, 0.6298], ["N", 0.0006, 0.336, 0.6296], ["Ga", 0.166, 0.667, 0.5863], ["Ga", 0.3331, 0.0003, 0.5853], ["Ga", 0.1671, 0.167, 0.5856], ["Ga", 0.3334, 0.4994, 0.5853], ["Ga", 0.5005, 0.8332, 0.5849], ["Ga", 0.4997, 0.3332, 0.5857], ["Ga", 0.6655, 0.6655, 0.586], ["Ga", 0.8338, 0.9996, 0.5851], ["Ga", 0.6662, 0.1667, 0.5849], ["Ga", 0.8336, 0.5012, 0.586], ["Ga", 0.0006, 0.8341, 0.5855], ["Ga", 0.0009, 0.3345, 0.5852], ["N", 0.0, 0.5, 0.5707], ["N", 0.1667, 0.8333, 0.5707], ["N", 0.0, 0.0, 0.5707], ["N", 0.1667, 0.3333, 0.5707], ["N", 0.3333, 0.6667, 0.5707], ["N", 0.3333, 0.1667, 0.5707], ["N", 0.5, 0.5, 0.5707], ["N", 0.6667, 0.8333, 0.5707], ["N", 0.5, 0.0, 0.5707], ["N", 0.6667, 0.3333, 0.5707], ["N", 0.8333, 0.6667, 0.5707], ["N", 0.8333, 0.1667, 0.5707], ["Ga", 0.0, 0.5, 0.5257], ["Ga", 0.1667, 0.8333, 0.5257], ["Ga", 0.0, 0.0, 0.5257], ["Ga", 0.1667, 0.3333, 0.5257], ["Ga", 0.3333, 0.6667, 0.5257], ["Ga", 0.3333, 0.1667, 0.5257], ["Ga", 0.5, 0.5, 0.5257], ["Ga", 0.6667, 0.8333, 0.5257], ["Ga", 0.5, 0.0, 0.5257], ["Ga", 0.6667, 0.3333, 0.5257], ["Ga", 0.8333, 0.6667, 0.5257], ["Ga", 0.8333, 0.1667, 0.5257], ["N", 0.1667, 0.6667, 0.511], ["N", 0.3333, 1.0, 0.511], ["N", 0.1667, 0.1667, 0.511], ["N", 0.3333, 0.5, 0.511], ["N", 0.5, 0.8333, 0.511], ["N", 0.5, 0.3333, 0.511], ["N", 0.6667, 0.6667, 0.511], ["N", 0.8333, 1.0, 0.511], ["N", 0.6667, 0.1667, 0.511], ["N", 0.8333, 0.5, 0.511], ["N", 0.0, 0.8333, 0.511], ["N", 1.0, 0.3333, 0.511], ["Ga", 0.1667, 0.6667, 0.466], ["Ga", 0.3333, 1.0, 0.466], ["Ga", 0.1667, 0.1667, 0.466], ["Ga", 0.3333, 0.5, 0.466], ["Ga", 0.5, 0.8333, 0.466], ["Ga", 0.5, 0.3333, 0.466], ["Ga", 0.6667, 0.6667, 0.466], ["Ga", 0.8333, 1.0, 0.466], ["Ga", 0.6667, 0.1667, 0.466], ["Ga", 0.8333, 0.5, 0.466], ["Ga", 0.0, 0.8333, 0.466], ["Ga", 1.0, 0.3333, 0.466], ["N", 0.0, 0.5, 0.4513], ["N", 0.1667, 0.8333, 0.4513], ["N", 0.0, 0.0, 0.4513], ["N", 0.1667, 0.3333, 0.4513], ["N", 0.3333, 0.6667, 0.4513], ["N", 0.3333, 0.1667, 0.4513], ["N", 0.5, 0.5, 0.4513], ["N", 0.6667, 0.8333, 0.4513], ["N", 0.5, 0.0, 0.4513], ["N", 0.6667, 0.3333, 0.4513], ["N", 0.8333, 0.6667, 0.4513], ["N", 0.8333, 0.1667, 0.4513], ["Ga", 0.0, 0.5, 0.4063], ["Ga", 0.1667, 0.8333, 0.4063], ["Ga", 0.0, 0.0, 0.4063], ["Ga", 0.1667, 0.3333, 0.4063], ["Ga", 0.3333, 0.6667, 0.4063], ["Ga", 0.3333, 0.1667, 0.4063], ["Ga", 0.5, 0.5, 0.4063], ["Ga", 0.6667, 0.8333, 0.4063], ["Ga", 0.5, 0.0, 0.4063], ["Ga", 0.6667, 0.3333, 0.4063], ["Ga", 0.8333, 0.6667, 0.4063], ["Ga", 0.8333, 0.1667, 0.4063], ["N", 0.1667, 0.6667, 0.3915], ["N", 0.3333, 1.0, 0.3915], ["N", 0.1667, 0.1667, 0.3915], ["N", 0.3333, 0.5, 0.3915], ["N", 0.5, 0.8333, 0.3915], ["N", 0.5, 0.3333, 0.3915], ["N", 0.6667, 0.6667, 0.3915], ["N", 0.8333, 1.0, 0.3915], ["N", 0.6667, 0.1667, 0.3915], ["N", 0.8333, 0.5, 0.3915], ["N", 0.0, 0.8333, 0.3915], ["N", 1.0, 0.3333, 0.3915], ["H", 0.3333, 1.0, 0.3681], ["H", 0.1667, 0.1667, 0.3681], ["H", 0.3333, 0.5, 0.3681], ["H", 0.5, 0.8333, 0.3681], ["H", 0.6667, 0.6667, 0.3681], ["H", 0.6667, 0.1667, 0.3681], ["H", 0.8333, 0.5, 0.3681], ["H", 0.0, 0.8333, 0.3681], ["H", 1.0, 0.3333, 0.3681], ["Ga", 0.0036, 0.4983, 0.0007], ["Ga", 0.1642, 0.8326, 0.0019], ["Ga", 0.9968, 0.9968, 0.9994], ["Ga", 0.1659, 0.3318, 0.0018], ["Ga", 0.3356, 0.6715, 0.9997], ["Ga", 0.3334, 0.1664, 0.0009], ["Ga", 0.4991, 0.499, 0.9993], ["Ga", 0.6667, 0.8337, 0.0001], ["Ga", 0.5018, 0.001, 0.0012], ["Ga", 0.6702, 0.3355, 0.9995], ["Ga", 0.8355, 0.6633, 0.9974], ["Ga", 0.8339, 0.1669, 0.0018], ["N", 0.1679, 0.6664, 0.0155], ["N", 0.3337, 0.9997, 0.0146], ["N", 0.164, 0.1631, 0.0151], ["N", 0.3334, 0.5027, 0.0143], ["N", 0.5009, 0.8345, 0.0156], ["N", 0.503, 0.3341, 0.0145], ["N", 0.6685, 0.6656, 0.0129], ["N", 0.8321, 0.9993, 0.015], ["N", 0.6672, 0.1685, 0.0154], ["N", 0.837, 0.4996, 0.0146], ["N", 0.996, 0.8307, 0.0147], ["N", 0.001, 0.3324, 0.0159], ["Ga", 0.167, 0.6663, 0.0599], ["Ga", 0.3336, 0.0001, 0.0597], ["Ga", 0.1657, 0.1656, 0.0597], ["Ga", 0.3336, 0.501, 0.0594], ["Ga", 0.5, 0.8333, 0.0599], ["Ga", 0.5009, 0.3338, 0.0594], ["Ga", 0.6674, 0.6664, 0.0587], ["Ga", 0.8332, 0.9998, 0.0597], ["Ga", 0.6668, 0.1674, 0.0599], ["Ga", 0.8338, 0.5002, 0.0593], ["Ga", 0.9985, 0.8326, 0.0594], ["Ga", 0.0002, 0.3335, 0.0603], ["N", 0.0, 0.5, 0.0744], ["N", 0.1667, 0.8333, 0.0744], ["N", 0.0, 0.0, 0.0744], ["N", 0.1667, 0.3333, 0.0744], ["N", 0.3333, 0.6667, 0.0744], ["N", 0.3333, 0.1667, 0.0744], ["N", 0.5, 0.5, 0.0744], ["N", 0.6667, 0.8333, 0.0744], ["N", 0.5, 0.0, 0.0744], ["N", 0.6667, 0.3333, 0.0744], ["N", 0.8333, 0.6667, 0.0744], ["N", 0.8333, 0.1667, 0.0744], ["Ga", 0.0, 0.5, 0.1194], ["Ga", 0.1667, 0.8333, 0.1194], ["Ga", 0.0, 0.0, 0.1194], ["Ga", 0.1667, 0.3333, 0.1194], ["Ga", 0.3333, 0.6667, 0.1194], ["Ga", 0.3333, 0.1667, 0.1194], ["Ga", 0.5, 0.5, 0.1194], ["Ga", 0.6667, 0.8333, 0.1194], ["Ga", 0.5, 0.0, 0.1194], ["Ga", 0.6667, 0.3333, 0.1194], ["Ga", 0.8333, 0.6667, 0.1194], ["Ga", 0.8333, 0.1667, 0.1194], ["N", 0.1667, 0.6667, 0.1342], ["N", 0.3333, 1.0, 0.1342], ["N", 0.1667, 0.1667, 0.1342], ["N", 0.3333, 0.5, 0.1342], ["N", 0.5, 0.8333, 0.1342], ["N", 0.5, 0.3333, 0.1342], ["N", 0.6667, 0.6667, 0.1342], ["N", 0.8333, 1.0, 0.1342], ["N", 0.6667, 0.1667, 0.1342], ["N", 0.8333, 0.5, 0.1342], ["N", 0.0, 0.8333, 0.1342], ["N", 1.0, 0.3333, 0.1342], ["Ga", 0.1667, 0.6667, 0.1791], ["Ga", 0.3333, 1.0, 0.1791], ["Ga", 0.1667, 0.1667, 0.1791], ["Ga", 0.3333, 0.5, 0.1791], ["Ga", 0.5, 0.8333, 0.1791], ["Ga", 0.5, 0.3333, 0.1791], ["Ga", 0.6667, 0.6667, 0.1791], ["Ga", 0.8333, 1.0, 0.1791], ["Ga", 0.6667, 0.1667, 0.1791], ["Ga", 0.8333, 0.5, 0.1791], ["Ga", 0.0, 0.8333, 0.1791], ["Ga", 1.0, 0.3333, 0.1791], ["N", 0.0, 0.5, 0.1939], ["N", 0.1667, 0.8333, 0.1939], ["N", 0.0, 0.0, 0.1939], ["N", 0.1667, 0.3333, 0.1939], ["N", 0.3333, 0.6667, 0.1939], ["N", 0.3333, 0.1667, 0.1939], ["N", 0.5, 0.5, 0.1939], ["N", 0.6667, 0.8333, 0.1939], ["N", 0.5, 0.0, 0.1939], ["N", 0.6667, 0.3333, 0.1939], ["N", 0.8333, 0.6667, 0.1939], ["N", 0.8333, 0.1667, 0.1939], ["Ga", 0.0, 0.5, 0.2389], ["Ga", 0.1667, 0.8333, 0.2389], ["Ga", 0.0, 0.0, 0.2389], ["Ga", 0.1667, 0.3333, 0.2389], ["Ga", 0.3333, 0.6667, 0.2389], ["Ga", 0.3333, 0.1667, 0.2389], ["Ga", 0.5, 0.5, 0.2389], ["Ga", 0.6667, 0.8333, 0.2389], ["Ga", 0.5, 0.0, 0.2389], ["Ga", 0.6667, 0.3333, 0.2389], ["Ga", 0.8333, 0.6667, 0.2389], ["Ga", 0.8333, 0.1667, 0.2389], ["N", 0.1667, 0.6667, 0.2536], ["N", 0.3333, 1.0, 0.2536], ["N", 0.1667, 0.1667, 0.2536], ["N", 0.3333, 0.5, 0.2536], ["N", 0.5, 0.8333, 0.2536], ["N", 0.5, 0.3333, 0.2536], ["N", 0.6667, 0.6667, 0.2536], ["N", 0.8333, 1.0, 0.2536], ["N", 0.6667, 0.1667, 0.2536], ["N", 0.8333, 0.5, 0.2536], ["N", 0.0, 0.8333, 0.2536], ["N", 1.0, 0.3333, 0.2536], ["H", 0.3333, 1.0, 0.277], ["H", 0.1667, 0.1667, 0.277], ["H", 0.3333, 0.5, 0.277], ["H", 0.5, 0.8333, 0.277], ["H", 0.6667, 0.6667, 0.277], ["H", 0.6667, 0.1667, 0.277], ["H", 0.8333, 0.5, 0.277], ["H", 0.0, 0.8333, 0.277], ["H", 1.0, 0.3333, 0.277], ["O", 0.0352, 0.4951, 0.9583], ["Ti", 0.0718, 0.1745, 0.7199], ["O", 0.0065, 0.0337, 0.6875], ["O", 0.0016, 0.6076, 0.9081], ["O", 0.3393, 0.1654, 0.688], ["O", 0.8501, 0.3239, 0.9125], ["Ti", 0.1674, 0.9953, 0.8634], ["Ti", 0.5622, 0.1046, 0.7612], ["O", 0.8443, 0.744, 0.6844], ["O", 0.4323, 0.7494, 0.7965], ["O", 0.1419, 0.6749, 0.7901], ["O", 0.1316, 0.3805, 0.8446], ["O", 0.6747, 0.8543, 0.6884], ["O", 0.3068, 0.1284, 0.7966], ["O", 0.3706, 0.3105, 0.9006], ["O", 0.6748, 0.4697, 0.9018], ["O", 0.7888, 0.8345, 0.898], ["Ti", 0.1647, 0.6896, 0.939], ["O", 0.5073, 0.7377, 0.9026], ["Ti", 0.0106, 0.6841, 0.8124], ["O", 0.6556, 0.3195, 0.687], ["Ta", 0.3079, 0.7542, 0.7663], ["O", 0.271, 0.655, 0.8586], ["O", 0.5312, 0.0186, 0.9587], ["O", 0.5013, 0.622, 0.7333], ["O", 0.3666, 0.6595, 0.6853], ["O", 0.7896, 0.765, 0.7441], ["Ti", 0.6714, 0.5102, 0.8219], ["O", 0.0262, 0.8459, 0.7929], ["O", 0.455, 0.1415, 0.7338], ["O", 0.2541, 0.3266, 0.7389], ["O", 0.4598, 0.4699, 0.958], ["Ta", 0.0107, 0.3243, 0.9304], ["O", 0.637, 0.8503, 0.843], ["O", 0.5598, 0.051, 0.8422], ["O", 0.0082, 0.5472, 0.8434], ["O", 0.2614, 0.5993, 0.7409], ["Ta", 0.3213, 0.486, 0.7157], ["O", 0.8413, 0.1913, 0.9598], ["O", 0.0132, 0.1341, 0.7841], ["O", 0.578, 0.1966, 0.9006], ["Ti", 0.5038, 0.8318, 0.7042], ["Ti", 0.519, 0.847, 0.9344], ["O", 0.737, 0.2017, 0.7424], ["Ti", 0.3225, 0.3197, 0.9407], ["Ti", 0.6325, 0.6014, 0.7538], ["O", 0.5924, 0.2338, 0.7901], ["Ti", 0.5239, 0.3135, 0.884], ["O", 0.4836, 0.9595, 0.6845], ["O", 0.4952, 0.8874, 0.7423], ["O", 0.3414, 0.7163, 0.9574], ["O", 0.8289, 0.6177, 0.9561], ["Ti", 0.5618, 0.917, 0.8133], ["O", 0.6366, 0.8329, 0.9584], ["Ta", 0.1132, 0.039, 0.79], ["O", 0.6958, 0.0265, 0.7857], ["O", 0.8587, 0.1603, 0.8551], ["O", 0.6607, 0.0279, 0.909], ["O", 0.8314, 0.1759, 0.6839], ["O", 0.9845, 0.1602, 0.912], ["O", 0.142, 0.8085, 0.9604], ["O", 0.1386, 0.0508, 0.7409], ["O", 0.4586, 0.5479, 0.8625], ["O", 0.9965, 0.2938, 0.7347], ["O", 0.156, 0.3174, 0.9589], ["O", 0.8345, 0.5566, 0.8014], ["O", 0.4301, 0.9741, 0.7934], ["Ti", 0.6752, 0.1657, 0.9367], ["O", 0.9572, 0.9644, 0.9583], ["O", 0.7294, 0.6443, 0.8502], ["O", 0.7707, 0.3232, 0.8536], ["O", 0.6078, 0.4399, 0.7378], ["O", 0.0959, 0.9857, 0.9009], ["Ti", 0.1292, 0.6822, 0.8747], ["O", 0.5432, 0.3355, 0.8405], ["Ti", 0.8123, 0.4936, 0.9281], ["Ti", 0.6996, 0.1487, 0.8709], ["O", 0.1083, 0.8093, 0.8498], ["O", 0.9133, 0.3065, 0.7952], ["O", 0.2531, 0.8708, 0.7444], ["O", 0.3535, 0.1024, 0.8583], ["O", 0.4552, 0.446, 0.6884], ["Ti", 0.4538, 0.1372, 0.8193], ["O", 0.3224, 0.1787, 0.9593], ["O", 0.167, 0.3424, 0.6874], ["O", 0.8873, 0.0407, 0.7342], ["O", 0.6924, 0.3341, 0.9567], ["Ti", 0.5121, 0.309, 0.7084], ["O", 0.2577, 0.7896, 0.9051], ["O", 0.172, 0.8825, 0.6868], ["O", 0.9622, 0.4697, 0.6881], ["Ta", 0.6303, 0.726, 0.872], ["Ti", 0.838, 0.8693, 0.7092], ["Ti", 0.8647, 0.3099, 0.7093], ["O", 0.0903, 0.0477, 0.8344], ["Ti", 0.276, 0.5042, 0.8689], ["O", 0.5863, 0.5617, 0.7941], ["Ti", 0.8715, 0.159, 0.7669], ["Ti", 0.9417, 0.976, 0.9183], ["O", 0.1664, 0.4571, 0.9061], ["Ti", 0.2555, 0.9997, 0.7178], ["Ta", 0.9445, 0.3431, 0.8363]]}, "definitions": "The barrier for holes is the channel's valence edge less the insulator's, and that for electrons is the insulator's conduction edge less the channel's. By our own rule, the glass's valence edge passes over one filled level for every 20 anions, which in oxides usually puts it 0.2 to 0.7 eV under the highest, and with nitrogen can put it further. Its conduction edge passes over up to as many empty levels that are spread over fewer than ten atoms.", "run_times": ["r²SCAN and HSE06 on the channel's crystal (4 atoms): 11 s on 16 vCPUs (Intel Xeon).", "melt, quench and vibrations of the glass with PET-MAD, 6 runs (93 atoms): 1,829 to 2,070 s each on 4 vCPUs (AMD EPYC).", "r²SCAN relaxation of the glass in the DFT code, 6 runs (93 atoms): 192 to 493 s each on 16 vCPUs (AMD EPYC, Intel Xeon).", "levels of the glass in the DFT code, once with HSE06 and twice with dielectric-dependent PBE0, 6 runs (93 atoms): 245 to 669 s each on 16 vCPUs (AMD EPYC, Intel Xeon).", "melt and quench of the insulator on the channel with PET-MAD, 10 runs (270 atoms): 839 to 1,873 s each on 16 vCPUs (AMD EPYC, Intel Xeon).", "r²SCAN relaxation of the stack in the DFT code, 10 runs (360 atoms): 321 to 959 s each on 16 vCPUs (AMD EPYC, Intel Xeon)."]}